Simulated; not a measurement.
{"step": "Al(N(CH3)2)3Cl* → Al(N(CH3)2)2Cl* + N(CH3)2*", "face": "Al₃Ti(110)", "about": "Part of a network of reactions for the thermal atomic layer deposition of Al3Ti on itself. The slab was cut from the crystal at rev-vdW-DF2's lattice (a = 3.833, c = 8.610 Å), and is 8.1 Å thick, with its lowest 57% of atoms held and Al outermost. In rev-vdW-DF2 it had the lowest surface energy of 23 endings of 9 low-index faces that aren't polar, each in its smallest cell, at chemical potentials midway between those of the film's equilibria with its two neighbouring solids. In rev-vdW-DF2's tests of this slab with Cl, CO and an adatom, a finer k-mesh than the energies' moved an energy of adsorption by up to 0.03 eV (1.9%), a wider cell (where the site was the same) by 0.007 eV (0.5%), and more held layers by 0.07 eV (4.5%), where the percentages are of those energies' mean size.", "method": "Plane-wave PAW DFT in our DFT code. rev-vdW-DF2 made the structures and vibrations, from starts that learned potentials proposed, and r²SCAN+rVV10, optB88-vdW and RPBE are single points on those structures. optB88-vdW is close kin to rev-vdW-DF2, so their agreement shows little, and RPBE has no dispersion, so it binds large fragments too weakly. A star marks what is adsorbed. Each fragment is alone in its cell on a clean face, where a film that grows is crowded and rough. Energies are electronic, with no zero-point energy unless they say so. The slab is Al88Ti24, with its lowest 64 atoms held, in a cell of 1.87 nm² by 25 Å, with a dipole correction. Its k-mesh is 2×2 shifted for structures and 2×2 shifted for energies, which are extrapolated from a Gaussian smearing of 0.2 eV. Each energy had a search for lower electronic states. rev-vdW-DF2's also tested for a magnet, and the other methods have spin only where it found one. Wavenumbers are with the slab held still, so by the reduced mass the stretch of a bond to one of its atoms is too low, by up to about half where that atom is much the lighter. Reactants and products are each at their lowest found, and apart, from runs that aren't among those timed here. Atoms count as bonded within 1.22 times the sum of their covalent radii plus 0.1 Å, and hollows of different stacking aren't told apart.", "search": "The learned potential PET-MAD began 18 scans and 40 guesses with the bonds half made, and refined the lowest, which it also tried at 24 other places. Another learned potential climbed from 32 copies of the lowest tops. DFT tried 2 of the lowest paths, and a lower one may exist. Moves between sites and conformers are taken to be faster than the step. One calculator jumped between all these structures, which is the likely cause of any warning on its trajectory's energy.", "known_errors": ["Against 15 barriers of small molecules on Ru, Rh, Ir and NiAl, derived from measurements (three are those of functionals that match molecular beams, one of them RPBE), the mean absolute error was 0.41 eV (46% of the mean size) in rev-vdW-DF2, 0.50 (55%) in r²SCAN+rVV10, 0.35 (39%) in optB88-vdW and 0.16 (18%) in RPBE. On average rev-vdW-DF2 put the 7 from the gas 0.56 eV (77%) too low, the 5 splittings on the surface 0.29 eV (31%) too low and the 3 recombinations 0.28 eV (22%) too high. In rev-vdW-DF2, 29 differences between them of over 0.2 eV (0.87 on average) were 58% off, and 86% had the right sign. So rev-vdW-DF2 missed our pass mark (0.2 eV and 25%, with differences under 50% off and 85% right in sign). RPBE met it. Trends between faces are barely tested. No measured case had a halogen, a precursor or a large ligand, or was on Mo or a silicide.", "In all 26 whole reactions that were checked against tabulated enthalpies (of metal halides, carbonyls and RuO₄), all four methods put the way from the gaseous precursor to the film too far uphill, by a mean 1.6 to 1.9 eV a molecule (47% to 57% of the mean size). Their spread doesn't show this error, and how it's shared among the steps is unknown.", "A random 162 steps were searched again on PET-MAD alone, about three times as hard and from another seed. In rev-vdW-DF2 its top was over 0.1 eV lower (about 14% of a typical barrier) in 24, and that much higher in 11. Only 10 of the lower ones were converged saddles that lead to the products, and those were at most 0.5 eV lower.", "As a test of the program alone, VASP made r²SCAN+rVV10 single points on the same structures for 1099 steps of smaller fragments without spin. Its barriers differed from our DFT code's by a mean 0.004 eV (0.6% of their mean size), and by at most 0.03."], "outcome": "The top is a saddle that was converged on DFT's forces, with a negative curvature along its mode. DFT relaxations from its two sides gave the structures before and after it. Those could stop at 0.05 eV/Å, so either may be a shelf and no true minimum.", "top_above_the_reactants_eV": {"rev-vdW-DF2": 0.46, "r²SCAN+rVV10": 0.49, "optB88-vdW": 0.51, "RPBE": 0.44, "range": "0.07 eV, 15% of their mean size (0.05 eV without RPBE)"}, "reaction_energy_eV": {"rev-vdW-DF2": -0.91, "r²SCAN+rVV10": -0.99, "optB88-vdW": -0.81, "RPBE": -1.1, "range": "0.29 eV, 30% of their mean size (0.18 eV without RPBE)", "signs": "agree"}, "rates": {"about": "By transition-state theory, at kT/h over the highest in free energy of the top and the two sides, with no tunnelling, diffusion or count of equivalent paths. Where two fragments meet, a constant is per site, and is to be multiplied by both coverages. The adsorbate's atoms vibrate harmonically on a rigid slab, with imaginary modes and those under 50 cm⁻¹ raised to that, which understates the entropy of what is loosely bound.", "°C": [200, 300, 400], "forward": {"rev-vdW-DF2_zero_point_change_to_the_top_eV": -0.07, "rev-vdW-DF2_prefactor_over_the_top_at_300_°C_per_s": "9.9e+12", "log10_rate_constant_per_s": {"rev-vdW-DF2": [8.8, 9.6, 10.1], "r²SCAN+rVV10": [8.5, 9.3, 9.9], "optB88-vdW": [8.2, 9.1, 9.7], "RPBE": [9.0, 9.8, 10.3], "range": [0.8, 0.7, 0.6], "range_without_RPBE": [0.6, 0.5, 0.4]}}, "backward": {"rev-vdW-DF2_zero_point_change_to_the_top_eV": -0.02, "rev-vdW-DF2_prefactor_over_the_top_at_300_°C_per_s": "3.3e+12", "log10_rate_constant_per_s": {"rev-vdW-DF2": [-1.8, 0.7, 2.5], "r²SCAN+rVV10": [-3.0, -0.3, 1.7], "optB88-vdW": [-1.3, 1.1, 2.8], "RPBE": [-3.6, -0.8, 1.2], "range": [2.3, 1.9, 1.6], "range_without_RPBE": [1.7, 1.4, 1.1]}}}, "in_rev-vdW-DF2": {"apart": {"Al(N(CH3)2)3Cl*": "Al to 1 Al; N to 1 Al (×3)", "Al(N(CH3)2)2Cl*": "Al to 4 Al and 1 Ti; N to 1 Al (×2)", "N(CH3)2*": "N to 2 Al"}, "along_the_path": {"before": {"eV_against_the_top_on_the_structures_mesh": -0.46, "parting_Al1–N6_Å": 2.02, "bonded": "Al to 1 Al; N to 1 Al (×3)"}, "top": {"eV_against_the_top_on_the_structures_mesh": 0.0, "parting_Al1–N6_Å": 2.88, "bonded": "Al to 2 Al; N to 1 Al (×3)"}, "after": {"eV_against_the_top_on_the_structures_mesh": -0.15, "parting_Al1–N6_Å": 3.82, "bonded": "Al to 2 Al and 1 Ti; N to 1 Al (×3)"}}, "at_the_top": {"bonds_to_the_slab_Å": {"Al1–Al(s)": [2.87, 2.92], "N6–Al(s)": [1.89], "N15–Al(s)": [2.0], "N24–Al(s)": [2.0]}, "own_bonds_Å": {"C2–N6": 1.46, "N6–C7": 1.46, "Al1–N15": 2.0, "C11–N15": 1.48, "N15–C16": 1.48, "Al1–N24": 1.97, "C20–N24": 1.48, "N24–C25": 1.48, "Al1–Cl29": 2.21}, "bader_charge_e": -1.63, "bader_charges_e": {"Al1": 1.78, "C2": 0.32, "N6": -1.36, "C7": 0.33, "C11": 0.27, "N15": -1.5, "C16": 0.29, "C20": 0.29, "N24": -1.51, "C25": 0.28, "Cl29": -0.81}, "work_function_eV": {"clean": 4.31, "with_it": 4.21}, "largest_move_of_a_slab_atom_Å": 0.28, "wavenumbers_cm-1": "73i 60 66 70 85 124 129 146 158 164 172 189 196 204 207 226 240 243 248 265 293 296 305 310 342 362 371 406 466 490 503 514 528 877 887 907 1007 1016 1026 1060 1066 1071 1080 1091 1097 1116 1129 1133 1194 1199 1202 1374 1375 1379 1387 1400 1402 1405 1407 1410 1422 1425 1427 1430 1437 1445 1446 1456 1461 2826 2854 2854 2855 2863 2907 2909 2917 2942 2947 2955 2959 2966 2970 2983 3014 3027 3047", "structure_Å": "Al1 0.00 0.00 2.08; C2 2.15 2.66 2.71; H3 1.20 3.03 2.26; H4 2.91 3.44 2.53; H5 1.97 2.58 3.79; N6 2.53 1.37 2.14; C7 3.61 0.82 2.96; H8 3.99 -0.12 2.55; H9 3.25 0.62 3.99; H10 4.47 1.52 3.03; C11 -2.30 1.55 2.48; H12 -2.11 1.69 3.56; H13 -3.36 1.79 2.28; H14 -1.68 2.26 1.91; N15 -2.00 0.15 2.09; C16 -2.85 -0.71 2.95; H17 -2.49 -0.71 3.99; H18 -3.88 -0.34 2.93; H19 -2.88 -1.74 2.57; C20 -0.42 -2.87 2.91; H21 -0.49 -2.54 3.96; H22 -1.43 -2.97 2.49; H23 0.04 -3.87 2.87; N24 0.40 -1.93 2.11; C25 1.80 -2.10 2.55; H26 1.90 -1.82 3.61; H27 2.47 -1.47 1.94; H28 2.12 -3.15 2.43; Cl29 0.26 0.46 4.22; Al(s) -2.18 -0.29 0.15; Al(s) 0.07 -2.11 0.14; Al(s) 2.58 1.20 0.26"}}, "notes": ["Whatever has over nine atoms other than H is in a wider cell than the rest. Each energy is taken against its own cell's clean slab."], "run_times": ["a search for a fragment's poses with the learned potential PET-MAD (141 atoms): 1,095 s on 16 vCPUs (AMD EPYC).", "a search for a step's saddles with the learned potential PET-MAD (141 atoms): 1,635 s on 16 vCPUs (AMD EPYC).", "rev-vdW-DF2 search for a saddle and its ends in our DFT code, with the learned potential PET-MAD choosing the steps (141 atoms): 587 s on 16 vCPUs (AMD EPYC).", "rev-vdW-DF2 relaxation of a slab in our DFT code (112 atoms): 39 s on 16 vCPUs (AMD EPYC).", "rev-vdW-DF2 single point on a slab in our DFT code, with a search for lower electronic states, 3 runs (112 to 141 atoms): 31 to 907 s each on 16 vCPUs (AMD EPYC, Intel Xeon).", "r²SCAN+rVV10 single point on a slab in our DFT code, with a search for lower electronic states, 2 runs (112 to 141 atoms): 129 to 267 s each on 16 vCPUs (AMD EPYC, Intel Xeon).", "optB88-vdW single point on a slab in our DFT code, with a search for lower electronic states, 2 runs (112 to 141 atoms): 34 to 40 s each on 16 vCPUs (AMD EPYC).", "RPBE single point on a slab in our DFT code, with a search for lower electronic states, 2 runs (112 to 141 atoms): 22 to 49 s each on 16 vCPUs (AMD EPYC, Intel Xeon).", "searches for saddles and their ends with a learned potential, and not DFT (141 atoms): 9 s on one shared H100.", "rev-vdW-DF2 force constants of an adsorbate by finite differences in our DFT code, 5 runs (141 atoms): 542 to 1,060 s each on 16 vCPUs (AMD EPYC, Intel Xeon)."]}